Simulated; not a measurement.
{"material": "amorphous SiO₂/largely crystalline HfO₂ with an oxide layer of 75% Nb and 25% Sc", "family": "dipole layers between amorphous silica and largely crystalline hafnia", "design": {"dopant": "Sc", "codopant": "Nb", "share": 75}, "added_cations_1e14_per_cm2": {"Nb": 5.44, "Sc": 1.81}, "method": "Learned potentials made this structure. NEP89 quenched the two films, and PET-MAD relaxed them, and then, with every mass set to 25 u, melted the middle of the stack at 5000 K, held it at 3200 K for 4.5 ps, cooled it to 1400 K in 9 ps and then to 100 K, and relaxed it. r²SCAN at 500 eV (PAW, Γ point, dipole correction) then relaxed it for up to 12 steps, towards 0.12 eV/Å. Atoms tagged 0 stayed where the potentials put them, and those tagged 2 moved as one body. The undoped stacks' and crystalline oxides' values were calculated beforehand in the DFT code, with the same PAW files. A threshold shift is the vacuum step of a blank, which is the same stack with a layer of HfO₂, less this stack's.", "check_against_measurements": "This method missed its check: for six elements, differences between mean shifts were 0.32 V off, where 0.25 was allowed and predicting no change gives 0.44. That supports a large change's direction, and not its size. The other quantities are unchecked. No measured shift was compared for Nb. Measured with Sc alone, in other stacks: −0.05 V for a whole film of its oxide, with fixed charge taken out (Adachi et al., ECS Transactions 11(4), 157, 2007).", "limits": "There is no silicon channel, gate metal or fixed charge, and the layer was put at the interface by hand. The potentials have no explicit long-range electrostatics. PET-MAD's energies favour large dipoles more than r²SCAN's do, so it probably exaggerates differences between layers. The slab's free faces can set its gap. The melt's height is fixed by an assumed volume for each oxide, which the added thickness mostly repeats.", "note": "This is one small glass. Its step scatters from glass to glass by 0.6 to 1.2 V, depending on the layer, so only the mean of many is a prediction. A state's shares are as the DFT code divides it among the atoms, and another division would give other shares.", "zero_of_the_shifts": "The blank only adds HfO₂ to HfO₂, which should shift nothing, yet its vacuum step lies 0.26 ± 0.05 V from that of the stack with no layer, for an unknown cause. So the zero of these shifts is unsure by about that much, and those from the blank were mostly more negative than the measured ones. This layer's mean shift is negative from the blank and positive from the stack with no layer, so the calculation doesn't show which way it moves a threshold.", "threshold_shift_of_all_cells_V": {"mean": -0.205, "standard_error": 0.066, "cells": 126, "mean_from_the_stack_with_no_layer": 0.056}, "r2SCAN": {"vacuum_step_hafnia_less_silica_eV": -3.216, "slab_gap_eV": 0.463, "highest_filled_state_shares": {"O": 0.93, "Si": 0.07, "Hf": 0.0, "Nb": 0.0, "Sc": 0.0}, "lowest_empty_state_shares": {"O": 0.33, "Si": 0.0, "Hf": 0.03, "Nb": 0.63, "Sc": 0.0}, "threshold_shift_V": 2.162, "largest_force_left_eV_per_angstrom": 0.434, "dopants": {"Nb": {"effective_coordination_number": 4.43, "oxygen_bond_angstrom": 1.896, "share_of_its_oxygens_on_Si": 0.24, "share_of_its_oxygens_on_Hf": 0.38}, "Sc": {"effective_coordination_number": 5.21, "oxygen_bond_angstrom": 2.072, "share_of_its_oxygens_on_Si": 0.18, "share_of_its_oxygens_on_Hf": 0.64}}, "Si_O_Si_bridges": 44, "oxygens_on_one_Si": 8, "O_O_bonds": 0}, "structure_from_the_learned_potentials": {"cell_angstrom": [10.5, 10.5, 30.0], "elements": "O Si O O O Si Si Si Si O O Si O O Si O O Si O O O Si O O O O O Si Si Si O O O O O Si O Si O Si O O O Si Si O O O Si Si O O Si O Si O O O O O O Si O O Si O O O O O O Si Hf O O Hf O Hf O Hf O O Hf O Hf O O O O O Hf Hf Hf O O Hf O O O Hf O Hf O Hf O O O O Hf Hf Hf Hf O Hf O O O Hf O O O O O Hf O Hf O O O O Hf O O O O Hf O O O O O Hf O O O O O O Nb Nb O Nb O Sc O O O O Nb O Nb Sc O O O O Nb O O O", "tags": "00010110100001111010110111100011010001011100000110011110100001100101011122221121112222111111222122112222111122111222211221212211111221112122221111111111111111111111111111", "positions_angstrom": [[9.705, 2.914, 5.561], [5.353, 4.503, 6.972], [2.316, 9.972, 6.086], [6.484, 4.014, 11.05], [0.91, 6.389, 7.902], [8.585, 8.406, 11.887], [6.112, 0.773, 11.882], [0.956, 6.766, 6.302], [0.582, 6.632, 11.687], [6.154, 0.969, 8.167], [7.594, 1.298, 5.999], [10.492, 2.656, 8.711], [0.578, 3.699, 7.616], [5.876, 8.907, 8.819], [5.333, 3.668, 12.142], [1.561, 6.962, 10.454], [1.604, 9.932, 10.964], [9.18, 1.547, 6.338], [5.274, 0.199, 10.652], [6.654, 5.392, 6.592], [1.84, 2.87, 11.275], [1.811, 9.434, 12.538], [1.204, 1.643, 9.089], [9.986, 2.164, 12.225], [7.871, 7.743, 13.173], [5.409, 2.088, 12.518], [0.417, 5.021, 11.999], [7.882, 5.614, 7.598], [3.874, 9.891, 6.622], [2.011, 6.292, 9.087], [9.666, 7.292, 11.421], [6.217, 6.442, 10.054], [5.508, 2.968, 6.455], [4.434, 7.663, 14.965], [10.183, 0.298, 5.988], [0.75, 9.684, 6.551], [4.953, 0.424, 5.92], [6.857, 7.82, 9.364], [9.308, 1.839, 7.936], [3.079, 3.372, 10.257], [9.832, 0.382, 10.179], [3.99, 4.119, 11.408], [0.666, 5.363, 5.479], [6.073, 1.426, 6.602], [3.725, 6.947, 6.785], [9.153, 5.271, 6.753], [5.13, 4.514, 8.593], [2.38, 4.673, 9.463], [0.336, 3.41, 11.449], [10.303, 4.247, 6.295], [4.221, 5.457, 6.327], [10.047, 3.475, 10.03], [0.825, 0.098, 9.578], [9.229, 9.848, 12.39], [6.334, 4.874, 9.677], [3.804, 10.355, 8.187], [7.633, 1.179, 11.515], [2.442, 7.147, 5.849], [4.506, 8.368, 6.548], [0.769, 9.697, 8.184], [0.193, 8.203, 6.085], [7.838, 7.547, 14.766], [9.252, 7.57, 15.495], [7.91, 7.113, 8.248], [4.909, 0.551, 9.136], [3.283, 9.145, 13.216], [7.689, 4.542, 8.819], [3.936, 2.124, 9.597], [3.37, 6.848, 8.381], [6.031, 10.086, 12.993], [7.653, 8.575, 10.616], [9.2, 0.812, 11.61], [0.913, 6.508, 24.082], [0.905, 2.506, 22.514], [0.913, 5.031, 22.698], [4.411, 1.254, 24.095], [1.334, 8.448, 18.59], [2.629, 10.048, 19.029], [2.663, 5.357, 24.514], [0.807, 2.018, 20.463], [9.538, 6.316, 20.805], [6.208, 8.938, 20.854], [6.161, 3.917, 22.988], [6.163, 0.106, 24.521], [0.91, 1.251, 24.094], [7.909, 10.284, 22.7], [6.076, 3.676, 20.843], [2.72, 3.575, 20.844], [2.657, 8.595, 20.777], [2.363, 1.787, 15.327], [5.939, 4.844, 19.044], [4.399, 2.197, 20.442], [7.912, 6.507, 24.085], [4.408, 7.755, 22.507], [0.911, 10.286, 22.693], [9.841, 4.915, 19.258], [2.66, 2.548, 24.469], [7.906, 2.507, 22.509], [7.187, 6.07, 15.006], [0.071, 7.86, 16.951], [6.164, 7.797, 24.462], [7.91, 1.256, 24.093], [4.412, 10.282, 22.706], [2.661, 3.915, 22.993], [9.646, 3.632, 20.872], [7.703, 1.161, 18.661], [2.782, 0.978, 20.539], [4.027, 5.951, 19.436], [6.161, 9.169, 22.99], [9.66, 9.172, 22.979], [6.184, 10.271, 19.156], [2.634, 4.466, 19.021], [6.11, 1.109, 20.637], [4.412, 6.502, 24.09], [2.655, 7.8, 24.46], [9.654, 2.551, 24.471], [7.907, 7.757, 22.5], [0.739, 7.591, 20.348], [2.674, 3.831, 17.015], [9.662, 5.362, 24.512], [4.41, 5.031, 22.699], [1.361, 6.303, 16.193], [9.662, 7.802, 24.45], [4.576, 7.639, 20.377], [4.408, 2.503, 22.509], [2.66, 9.168, 22.985], [0.82, 0.488, 19.148], [9.437, 1.18, 20.566], [7.878, 4.106, 19.027], [4.449, 3.442, 18.857], [8.089, 7.678, 20.306], [9.662, 0.107, 24.51], [6.162, 5.356, 24.513], [9.719, 8.963, 20.714], [2.389, 0.175, 17.091], [7.855, 2.434, 20.341], [2.657, 0.105, 24.513], [6.423, 6.54, 20.011], [7.911, 5.034, 22.697], [0.914, 7.756, 22.496], [6.158, 2.548, 24.464], [9.659, 3.919, 22.994], [7.666, 3.298, 15.307], [4.513, 8.961, 18.895], [4.682, 0.161, 15.627], [0.844, 3.37, 18.998], [2.88, 5.335, 14.291], [7.79, 9.069, 18.821], [3.833, 1.655, 16.506], [6.201, 4.498, 15.331], [5.49, 4.443, 13.575], [5.174, 9.29, 14.478], [9.863, 4.346, 17.146], [2.575, 7.423, 14.479], [9.522, 6.961, 18.472], [1.535, 8.746, 15.606], [10.193, 9.857, 16.908], [6.809, 8.73, 15.278], [1.813, 4.643, 15.544], [5.793, 5.114, 17.056], [9.498, 3.265, 15.752], [9.38, 10.435, 18.915], [0.261, 3.995, 14.583], [10.175, 1.589, 15.907], [1.087, 10.391, 13.674], [4.452, 0.952, 18.4], [1.08, 0.13, 15.642], [5.014, 2.884, 15.86], [1.26, 5.836, 19.524], [1.275, 7.746, 12.786]]}, "structure_after_r2SCAN": {"cell_angstrom": [10.5, 10.5, 30.0], "elements": "O Si O O O Si Si Si Si O O Si O O Si O O Si O O O Si O O O O O Si Si Si O O O O O Si O Si O Si O O O Si Si O O O Si Si O O Si O Si O O O O O O Si O O Si O O O O O O Si Hf O O Hf O Hf O Hf O O Hf O Hf O O O O O Hf Hf Hf O O Hf O O O Hf O Hf O Hf O O O O Hf Hf Hf Hf O Hf O O O Hf O O O O O Hf O Hf O O O O Hf O O O O Hf O O O O O Hf O O O O O O Nb Nb O Nb O Sc O O O O Nb O Nb Sc O O O O Nb O O O", "tags": "00010110100001111010110111100011010001011100000110011110100001100101011122221121112222111111222122112222111122111222211221212211111221112122221111111111111111111111111111", "positions_angstrom": [[9.705, 2.914, 5.561], [5.353, 4.503, 6.972], [2.316, 9.972, 6.086], [6.507, 3.97, 10.982], [0.91, 6.389, 7.902], [8.545, 8.427, 11.965], [6.179, 0.806, 11.829], [0.956, 6.766, 6.302], [0.555, 6.589, 11.7], [6.154, 0.969, 8.167], [7.594, 1.298, 5.999], [10.492, 2.656, 8.711], [0.578, 3.699, 7.616], [5.877, 8.918, 8.891], [5.389, 3.633, 12.076], [1.33, 6.956, 10.351], [1.734, 9.847, 10.801], [9.18, 1.547, 6.338], [5.265, 0.23, 10.667], [6.654, 5.392, 6.592], [1.864, 2.84, 11.294], [2.038, 9.276, 12.309], [1.204, 1.643, 9.089], [10.001, 2.146, 12.288], [7.662, 7.862, 13.26], [5.463, 2.084, 12.529], [0.42, 4.98, 11.994], [7.882, 5.614, 7.598], [3.874, 9.891, 6.622], [2.011, 6.292, 9.087], [9.619, 7.23, 11.835], [6.227, 6.441, 10.071], [5.508, 2.968, 6.455], [4.951, 7.504, 14.561], [10.183, 0.298, 5.988], [0.75, 9.684, 6.551], [4.953, 0.424, 5.92], [6.863, 7.827, 9.361], [9.308, 1.839, 7.936], [3.092, 3.367, 10.267], [9.916, 0.34, 10.241], [4.006, 4.1, 11.438], [0.666, 5.363, 5.479], [6.073, 1.426, 6.602], [3.725, 6.947, 6.785], [9.153, 5.271, 6.753], [5.13, 4.514, 8.593], [2.388, 4.695, 9.526], [0.361, 3.377, 11.461], [10.303, 4.247, 6.295], [4.221, 5.457, 6.327], [10.046, 3.426, 10.059], [0.87, 0.088, 9.547], [9.175, 9.871, 12.456], [6.338, 4.886, 9.654], [3.804, 10.355, 8.187], [7.682, 1.234, 11.411], [2.442, 7.147, 5.849], [4.506, 8.368, 6.548], [0.769, 9.697, 8.184], [0.193, 8.203, 6.085], [8.133, 7.341, 14.752], [9.686, 7.33, 15.077], [7.91, 7.113, 8.248], [4.909, 0.551, 9.136], [3.528, 8.973, 12.875], [7.689, 4.542, 8.819], [3.939, 2.132, 9.6], [3.37, 6.848, 8.381], [6.301, 10.163, 12.978], [7.758, 8.506, 10.611], [9.219, 0.8, 11.614], [1.271, 5.899, 23.686], [1.262, 1.896, 22.118], [1.271, 4.422, 22.302], [4.769, 0.645, 23.698], [1.803, 7.882, 18.193], [3.05, 9.502, 18.679], [3.02, 4.748, 24.118], [1.186, 1.445, 20.078], [9.861, 5.723, 20.371], [6.56, 8.345, 20.477], [6.518, 3.308, 22.592], [6.521, -0.504, 24.125], [1.267, 0.641, 23.698], [8.267, 9.675, 22.304], [6.38, 3.085, 20.43], [3.088, 2.974, 20.426], [3.024, 7.998, 20.412], [2.823, 1.401, 15.028], [6.273, 4.275, 18.689], [4.773, 1.583, 20.027], [8.269, 5.897, 23.689], [4.765, 7.145, 22.111], [1.269, 9.677, 22.297], [10.196, 4.34, 18.84], [3.018, 1.938, 24.073], [8.264, 1.898, 22.113], [7.6, 5.818, 14.895], [0.5, 7.483, 16.58], [6.521, 7.188, 24.066], [8.268, 0.646, 23.697], [4.77, 9.673, 22.31], [3.019, 3.306, 22.597], [10.036, 3.065, 20.46], [8.046, 0.604, 18.301], [3.16, 0.4, 20.204], [4.389, 5.3, 19.174], [6.518, 8.56, 22.594], [10.018, 8.562, 22.583], [6.558, 9.689, 18.792], [2.966, 3.901, 18.62], [6.505, 0.516, 20.302], [4.769, 5.892, 23.693], [3.012, 7.19, 24.064], [10.011, 1.942, 24.074], [8.264, 7.148, 22.104], [1.096, 7.037, 19.912], [3.097, 3.526, 16.572], [10.02, 4.753, 24.116], [4.768, 4.421, 22.303], [1.657, 5.895, 15.912], [10.019, 7.193, 24.054], [4.928, 7.052, 19.99], [4.765, 1.894, 22.113], [3.017, 8.559, 22.589], [1.174, -0.216, 18.976], [9.786, 0.633, 20.205], [8.217, 3.553, 18.659], [4.761, 2.794, 18.328], [8.446, 7.109, 19.929], [10.02, -0.502, 24.114], [6.519, 4.746, 24.117], [10.067, 8.376, 20.364], [2.707, 0.006, 16.94], [8.212, 1.855, 19.943], [3.014, -0.504, 24.117], [6.781, 5.978, 19.592], [8.268, 4.425, 22.301], [1.271, 7.147, 22.1], [6.516, 1.939, 24.068], [10.017, 3.31, 22.597], [8.051, 3.025, 14.78], [4.878, 8.346, 18.51], [5.073, -0.17, 15.561], [1.214, 2.754, 18.544], [3.26, 5.25, 13.892], [8.178, 8.497, 18.469], [4.21, 1.428, 16.31], [6.608, 4.211, 15.064], [5.692, 4.437, 13.479], [5.855, 9.082, 14.437], [10.108, 3.841, 16.718], [3.077, 7.338, 14.041], [9.997, 6.492, 18.093], [2.016, 8.471, 15.366], [10.597, 9.481, 16.659], [7.268, 8.488, 15.576], [2.271, 4.393, 15.092], [6.079, 4.774, 16.759], [9.896, 2.875, 15.216], [9.734, 9.874, 18.578], [0.784, 3.605, 14.19], [10.493, 1.195, 15.55], [1.312, 10.191, 13.48], [4.881, 0.351, 18.185], [1.47, -0.161, 15.407], [5.446, 2.534, 15.555], [1.608, 5.238, 19.177], [1.467, 7.638, 12.656]]}, "run_times": ["melt and quench of 2 cells with the learned potential PET-MAD, 64 runs (170 atoms): 2,147 to 6,907 s each on 4 vCPUs (AMD EPYC, Intel Xeon).", "r²SCAN relaxation, 126 runs (170 atoms): 148 to 974 s each on 16 vCPUs (AMD EPYC, Intel Xeon).", "HSE06 single point, 4 runs (170 atoms): 543 to 800 s each on 16 vCPUs (AMD EPYC, Intel Xeon)."]}